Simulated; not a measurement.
{"title": "SiHCl₃(g) → SiCl₃* + H*, at two neighbouring rebonded atoms at a step's foot (bare Si and bare Si) on otherwise H-covered Si(001)-2×1 with rebonded SB steps", "sort": "dissociative adsorption", "process": "epitaxy on Si from the vapour, or its doping, pretreatment or contamination", "equation": "SiHCl₃(g) → SiCl₃* + H*", "surface": "H-covered Si(001)-2×1 with rebonded SB steps: a strip of the top layer, three dimers long, that repeats every eight surface spacings. The steps cross its dimer rows, and the lower terrace's first atoms are bonded to their edges. Each dangling bond bears H, except at the reacting site. The site is two neighbouring rebonded atoms at a step's foot (Si and Si), which are bare. What it costs to uncover a site isn't counted. In the equation, * marks a group on the surface.", "molecules": ["trichlorosilane"], "series": [{"series": "dissociative adsorption, as the face changes (reaction: SiHCl₃(g) → SiCl₃* + H*; crystal: Si; cover of the other sites: H)", "what_changes": "the face", "here": "(001)-2×1 with rebonded SB steps, at two neighbouring rebonded atoms at a step's foot (bare Si and bare Si)"}, {"series": "dissociative adsorption, as the reaction changes (crystal: Si; face: (001)-2×1 with rebonded SB steps; cover of the other sites: H; at two neighbouring rebonded atoms at a step's foot (bare Si and bare Si))", "what_changes": "the reaction", "here": "SiHCl₃(g) → SiCl₃* + H*"}, {"series": "dissociative adsorption, as the cover of the other sites changes (reaction: SiHCl₃(g) → SiCl₃* + H*; crystal: Si; face: (001)-2×1 with rebonded SB steps; at two neighbouring rebonded atoms at a step's foot (bare Si and bare Si))", "what_changes": "the cover of the other sites", "here": "H"}, {"series": "dissociative adsorption, as the site changes (reaction: SiHCl₃(g) → SiCl₃* + H*; crystal: Si; face: (001)-2×1 with rebonded SB steps; cover of the other sites: H)", "what_changes": "the site", "here": "at two neighbouring rebonded atoms at a step's foot (bare Si and bare Si)"}], "method": {"slab": "The slab has 7 atomic layers, and was built at the bulk's r²SCAN+rVV10 lattice constants. Its lowest two layers are held, as is the underside's ending of H. The top's reconstruction and cover were chosen, and weren't tested against others. For this record DFT relaxed all but the 128 held atoms of the slab's 294 (Si₂₀₄H₉₀), in a periodic cell of 15.37 by 30.75 Å at 90° (4.73 nm²) that is 25 Å high.", "dft": "Plane-wave PAW DFT in our DFT code, with a cutoff of 510 eV (around which the plane waves fade out), the single k-point (0.25, 0.25), Gaussian smearing of 0.02 eV and a dipole correction. Each gas is one molecule in a box, at the same cutoff. Structures were converged on r²SCAN+rVV10's own forces, to 0.03 eV/Å unless a doubt says otherwise, by our optimiser, in which a learned potential only chooses the next point. Each energy is then a single point with a search for lower electronic states, magnetic ones included. The values in HSE06-D3(BJ), rev-vdW-DF2 and RPBE are such single points on r²SCAN+rVV10's structures, and not those methods' own minima or saddles. RPBE has no dispersion term, so can put a state that dispersion binds, as it does a large adsorbed molecule, far too high.", "search": "Paths were searched with the potential PET-MAD (PET-MAD-S 1.6, learned from r²SCAN without spin), with D3(BJ) added. From 2 choices of reacting atoms it relaxed 96 poses with the bonds half made, tried to climb from 2 of them to saddles, and drove the bonds from 10 other starts, and found 10 paths, repeats included. One of the lowest paths was then tried in DFT. Each saddle has a negative curvature in DFT, and was followed down on both sides. A lower path, or another reaction altogether, may exist. Any barrier between the gas and the path's start wasn't searched for in DFT.", "zero_point_terms": "They are harmonic, from the vibrations of 12 atoms at and around the reacting bonds, with all the others held. Each is for r²SCAN+rVV10's own states, and needn't suit a method whose value is between others."}, "known_errors": ["This sort of step missed our check against measurements. Against 3 measured activation energies of hydrides' and HCl's sticking on Si(001) and Ge(001), with zero-point terms added and the lowest of our mechanisms for each, r²SCAN+rVV10 was off by 0.33 eV on average (98% of their mean size), and too low in each. On the same structures the error was 0.26 eV (77%) in HSE06-D3(BJ), 0.21 eV (62%) in rev-vdW-DF2, 0.19 eV (57%) in RPBE. An apparent activation energy of sticking is only a rough measure of the saddle's energy from the gas.", "In 94 random steps of this kind, a second search with two to four times the tries found a path more than 0.1 eV lower, or one with no barrier, in 6, where barriers averaged 1.0 eV. Six slower ones hadn't ended, and neither search can find a mechanism that wasn't among its routes.", "On our structures, mostly of non-metals, VASP's single points repeated 133 of r²SCAN+rVV10's barriers to 0.008 eV on average (1% of their mean size), and 159 reaction energies to 0.012 eV (1%). A finer k-mesh moved such values by under 0.01 eV on average (under 1%), and by 0.17 eV at most.", "Energies are electronic ones, extrapolated to no smearing, with no zero-point, thermal or entropy terms and no spin–orbit coupling. They hold for this slab and coverage, and the slab's size wasn't varied for this case."], "reacting_bonds": {"site_and_mechanism": "SiCl₃ goes to a surface Si atom and H to the other", "bonds_to_form": ["Si295–Si23", "H299–Si24"], "bonds_to_break": ["Si295–H299"]}, "outcome": "One saddle was found on the path.", "values": [{"quantity": "barrier", "definition": "The energy of the saddle less that of the path's start.", "eV": {"r²SCAN+rVV10": 0.07, "HSE06-D3(BJ)": 0.03, "rev-vdW-DF2": -0.07, "RPBE": 0.04}, "agreement": "The slab's 3 methods with dispersion disagree on the sign, and span 0.14 eV.", "zero_point_term_to_add_eV": {"r²SCAN+rVV10": -0.04}}, {"quantity": "saddle's energy from the gas", "definition": "The energy of the saddle less that of the reactants apart. It's negative where the saddle lies below the gas's level.", "eV": {"r²SCAN+rVV10": -0.28, "HSE06-D3(BJ)": -0.51, "rev-vdW-DF2": -0.48, "RPBE": 0.22}, "agreement": "The slab's 3 methods with dispersion agree on the sign, and span 0.23 eV, or 82% of r²SCAN+rVV10's value. RPBE, without dispersion, has the opposite sign to r²SCAN+rVV10.", "zero_point_term_to_add_eV": {"r²SCAN+rVV10": -0.04}}, {"quantity": "reverse barrier", "definition": "The energy of the saddle less that of the path's end.", "eV": {"r²SCAN+rVV10": 2.44, "HSE06-D3(BJ)": 2.43, "rev-vdW-DF2": 2.24, "RPBE": 2.18}, "agreement": "The slab's 3 methods with dispersion span 0.20 eV, or 8% of r²SCAN+rVV10's value.", "zero_point_term_to_add_eV": {"r²SCAN+rVV10": -0.06}}, {"quantity": "largest rise", "definition": "Each method's own largest rise from one state to a later one, between the reactants and the products, among the states that it calculated. In r²SCAN+rVV10 it's from the path's start to the saddle.", "eV": {"r²SCAN+rVV10": 0.07, "HSE06-D3(BJ)": 0.03, "rev-vdW-DF2": 0.0, "RPBE": 0.22}, "agreement": "The slab's 3 methods with dispersion span 0.07 eV.", "zero_point_term_to_add_eV": {"r²SCAN+rVV10": -0.04}}, {"quantity": "adsorption energy", "definition": "The energy of the path's start less that of the reactants apart. It's negative where the gas binds, before it reacts. Only places near the reacting sites were searched.", "eV": {"r²SCAN+rVV10": -0.36, "HSE06-D3(BJ)": -0.55, "rev-vdW-DF2": -0.41, "RPBE": 0.18}, "agreement": "The slab's 3 methods with dispersion agree on the sign, and span 0.19 eV, or 53% of r²SCAN+rVV10's value. RPBE, without dispersion, has the opposite sign to r²SCAN+rVV10.", "zero_point_term_to_add_eV": {"r²SCAN+rVV10": 0.0}}, {"quantity": "reaction energy", "definition": "The energy of the path's end less that of the reactants apart. It's negative where the step releases energy. The product is the minimum in which this path ends, and may not be the lowest.", "eV": {"r²SCAN+rVV10": -2.72, "HSE06-D3(BJ)": -2.94, "rev-vdW-DF2": -2.73, "RPBE": -1.96}, "agreement": "The slab's 3 methods with dispersion agree on the sign, and span 0.22 eV, or 8% of r²SCAN+rVV10's value. RPBE, without dispersion, has the same sign as r²SCAN+rVV10.", "zero_point_term_to_add_eV": {"r²SCAN+rVV10": 0.01}}], "rate_constants": {"about": "log₁₀ of rates in s⁻¹ over one saddle at one site, by harmonic transition-state theory. Each takes its method's energies, and r²SCAN+rVV10's quantum vibrations of the atoms that the zero-point terms cover, with those under 50 cm⁻¹ raised to that. The spread is that of the methods with dispersion. It isn't the whole error, since tunnelling, other paths, anharmonic motion and the other atoms' entropy are left out. None is given where a barrier is too low for the theory, or from a molecule that the method binds by under 3kT. They haven't been checked against measurements, and aren't rates of growth or etching.", "tables": [{"of": "From the gas over the saddle. It's for a free site and an ideal gas at 1 Torr, and holds while adsorbed molecules mostly desorb again. None is given where they would mostly fill the site.", "rates": [{"celsius": 400, "log10_per_second": {"r²SCAN+rVV10": 3.4, "HSE06-D3(BJ)": null, "rev-vdW-DF2": null, "RPBE": -0.3}}, {"celsius": 600, "log10_per_second": {"r²SCAN+rVV10": 3.1, "HSE06-D3(BJ)": 4.4, "rev-vdW-DF2": 4.3, "RPBE": 0.2}, "spread_in_decades": 1.3}, {"celsius": 800, "log10_per_second": {"r²SCAN+rVV10": 3.0, "HSE06-D3(BJ)": 4.0, "rev-vdW-DF2": 3.9, "RPBE": 0.6}, "spread_in_decades": 1.0}, {"celsius": 1000, "log10_per_second": {"r²SCAN+rVV10": 2.9, "HSE06-D3(BJ)": 3.8, "rev-vdW-DF2": 3.7, "RPBE": 0.9}, "spread_in_decades": 0.9}]}, {"of": "From the path's start over the saddle. The molecule can desorb instead, so this doesn't rank gases by how readily they react.", "rates": [{"celsius": 400, "log10_per_second": {"r²SCAN+rVV10": 12.0, "HSE06-D3(BJ)": null, "rev-vdW-DF2": null, "RPBE": null}}, {"celsius": 600, "log10_per_second": {"r²SCAN+rVV10": 12.1, "HSE06-D3(BJ)": null, "rev-vdW-DF2": null, "RPBE": null}}, {"celsius": 800, "log10_per_second": {"r²SCAN+rVV10": 12.2, "HSE06-D3(BJ)": null, "rev-vdW-DF2": null, "RPBE": null}}, {"celsius": 1000, "log10_per_second": {"r²SCAN+rVV10": 12.2, "HSE06-D3(BJ)": null, "rev-vdW-DF2": null, "RPBE": null}}]}, {"of": "Backwards from the path's end over the saddle.", "rates": [{"celsius": 400, "log10_per_second": {"r²SCAN+rVV10": -4.6, "HSE06-D3(BJ)": -4.5, "rev-vdW-DF2": -3.2, "RPBE": -2.7}, "spread_in_decades": 1.4}, {"celsius": 600, "log10_per_second": {"r²SCAN+rVV10": -0.5, "HSE06-D3(BJ)": -0.4, "rev-vdW-DF2": 0.7, "RPBE": 1.0}, "spread_in_decades": 1.2}, {"celsius": 800, "log10_per_second": {"r²SCAN+rVV10": 2.1, "HSE06-D3(BJ)": 2.2, "rev-vdW-DF2": 3.0, "RPBE": 3.4}, "spread_in_decades": 0.9}, {"celsius": 1000, "log10_per_second": {"r²SCAN+rVV10": 3.9, "HSE06-D3(BJ)": 4.0, "rev-vdW-DF2": 4.7, "RPBE": 5.0}, "spread_in_decades": 0.8}]}]}, "notes": ["In the potential, 9 of the 10 paths that were found reached the product with no saddle."], "states": {"about": "All of these are r²SCAN+rVV10's, unless a key names another method. An atom's number is its place in the cell, and a bonded neighbour is any atom within about 1.3 times the sum of the covalent radii, which at a saddle can be a mere contact. Energies count from the surface before the step, with any arriving gas far away. An imaginary wavenumber is from DFT's curvature along a direction that the optimiser's model gave, so its size is a lower limit. Stiff vibrations are the harmonic ones above 1300 cm⁻¹, of the atoms around the reacting bonds alone. Bader's charges are left out where their basins were doubtful, and on a slab with covalent bonds between like atoms, where their signs can mislead. Löwdin's are on another scale, and are too positive by the electrons that their orbitals miss, as their mean shows. Atoms' moments are Hirshfeld's. A slab's gap and edges are those of the whole thin slab at its k-points, surface states and underside included, so they aren't the material's own. Those points omit Γ, so they can overstate even the slab's gap, and serve only to compare states. Where a molecule has no bound empty level, its LUMO is a state of its box. The dipole is the whole cell's, and is positive where its positive end is on top.", "in_order": [{"state": "the surface before the step", "is": "a minimum", "bonded_neighbours_Å": {"Si23": "Si55 2.37, Si54 2.38, Si27 2.50", "Si24": "Si55 2.37, Si56 2.38, Si28 2.50"}, "loewdin_charges_e": {"Si23": 0.04, "Si24": 0.04, "mean of all atoms": 0.04}, "moments_muB": {"cell": 0.0, "Si24": -0.59, "Si23": 0.59}, "gap_eV": {"r²SCAN+rVV10": 1.2, "HSE06-D3(BJ)": 1.56}, "band_edges_from_the_vacuum_eV": {"r²SCAN+rVV10": {"highest_filled": -5.09, "lowest_empty": -3.89}, "HSE06-D3(BJ)": {"highest_filled": -5.27, "lowest_empty": -3.71}}, "dipole_e_Å": 0.45}, {"state": "the arriving gas", "is": "a molecule of SiHCl₃", "lengths_Å": {"Si295–H299": 1.47}, "stiff_vibrations_per_cm": [2303], "bonded_neighbours_Å": {"Si295": "H299 1.47, Cl298 2.03, Cl296 2.03, Cl297 2.03", "H299": "Si295 1.47"}, "loewdin_charges_e": {"Si295": 1.09, "H299": -0.08, "mean of all atoms": 0.07}, "homo_lumo_gap_eV": {"r²SCAN+rVV10": 7.45, "HSE06-D3(BJ)": 8.21}}, {"state": "the path's start", "is": "a minimum", "energy_eV": -0.36, "lengths_Å": {"Si295–Si23": 3.57, "H299–Si24": 2.83, "Si295–H299": 1.47}, "stiff_vibrations_per_cm": [2254], "bonded_neighbours_Å": {"Si23": "Si55 2.37, Si54 2.38, Si27 2.50", "Si24": "Si55 2.37, Si56 2.38, Si28 2.50", "Si295": "H299 1.47, Cl298 2.03, Cl297 2.03, Cl296 2.04", "H299": "Si295 1.47"}, "loewdin_charges_e": {"Si23": 0.02, "Si24": 0.02, "Si295": 1.05, "H299": -0.1, "mean of all atoms": 0.04}, "moments_muB": {"cell": 0.0, "Si24": -0.53, "Si23": 0.5}, "gap_eV": {"r²SCAN+rVV10": 1.18, "HSE06-D3(BJ)": 1.53}, "dipole_e_Å": 0.35}, {"state": "the saddle", "is": "a saddle", "energy_eV": -0.28, "lengths_Å": {"Si295–Si23": 3.07, "H299–Si24": 2.23, "Si295–H299": 1.51}, "angles_deg": {"H299–Si295–Si23": 62, "Si295–H299–Si24": 158}, "imaginary_wavenumber_per_cm": 150, "stiff_vibrations_per_cm": [1856], "bonded_neighbours_Å": {"Si23": "Si55 2.37, Si54 2.40, Si27 2.50", "Si24": "Si55 2.37, Si56 2.40, Si28 2.51", "Si295": "H299 1.51, Cl296 2.05, Cl297 2.05, Cl298 2.05", "H299": "Si295 1.51"}, "loewdin_charges_e": {"Si23": 0.03, "Si24": 0.04, "Si295": 0.99, "H299": -0.1, "mean of all atoms": 0.04}, "moments_muB": {"cell": 0.0, "Si24": -0.37, "Si23": 0.34}, "gap_eV": {"r²SCAN+rVV10": 1.13, "HSE06-D3(BJ)": 1.42}, "dipole_e_Å": 0.19}, {"state": "the path's end", "is": "a minimum", "energy_eV": -2.72, "lengths_Å": {"Si295–Si23": 2.32, "H299–Si24": 1.49, "Si295–H299": 3.61}, "stiff_vibrations_per_cm": [2177], "bonded_neighbours_Å": {"Si23": "Si295 2.32, Si55 2.39, Si54 2.40, Si27 2.50", "Si24": "H299 1.49, Si55 2.39, Si56 2.39, Si28 2.50", "Si295": "Cl297 2.05, Cl296 2.06, Cl298 2.06, Si23 2.32", "H299": "Si24 1.49"}, "loewdin_charges_e": {"Si23": 0.0, "Si24": 0.17, "Si295": 0.92, "H299": -0.04, "mean of all atoms": 0.04}, "gap_eV": {"r²SCAN+rVV10": 1.42, "HSE06-D3(BJ)": 1.86}, "dipole_e_Å": 0.25}]}, "structures": {"about": "Positions in Å of the reacting groups and the atoms that hold them, with the vacuum along +z. The slab is periodic in its plane, so two bonded atoms may be printed a cell apart. The minima and saddles are r²SCAN+rVV10's.", "the path's start": "Si23 7.70 10.66 13.67; Si24 11.52 10.65 13.69; Si27 7.74 13.16 13.55; Si28 11.47 13.15 13.56; Si54 5.75 9.87 12.55; Si55 9.61 9.83 12.54; Si56 13.46 9.87 12.55; Si295 9.28 9.87 16.77; Cl296 9.32 8.02 15.92; Cl297 7.43 10.22 17.55; Cl298 10.64 9.93 18.28; H299 9.62 10.89 15.78", "the saddle": "Si23 7.75 10.66 13.68; Si24 11.48 10.66 13.67; Si27 7.75 13.17 13.55; Si28 11.47 13.17 13.55; Si54 5.78 9.87 12.58; Si55 9.61 9.82 12.49; Si56 13.45 9.87 12.57; Si295 9.07 10.02 16.38; Cl296 8.48 8.11 15.97; Cl297 7.55 11.15 17.16; Cl298 10.44 9.86 17.91; H299 9.94 10.60 15.28", "the path's end": "Si23 7.72 10.67 13.69; Si24 11.52 10.63 13.74; Si27 7.75 13.16 13.55; Si28 11.47 13.13 13.57; Si54 5.75 9.87 12.57; Si55 9.63 9.85 12.51; Si56 13.46 9.88 12.55; Si295 7.99 10.00 15.90; Cl296 8.94 8.18 16.00; Cl297 6.25 9.85 16.96; Cl298 9.18 11.37 16.87; H299 11.52 10.13 15.14"}, "run_times": ["relaxations with the learned potential PET-MAD and D3(BJ) (294 atoms): 71 s on 8 vCPUs (AMD EPYC).", "r²SCAN+rVV10 relaxation in our DFT code, with the learned potential PET-MAD choosing the steps, 5 runs (294 atoms): 147 to 1,146 s each on 16 vCPUs (AMD EPYC, Intel Xeon).", "a run of our DFT code that needed more memory, 6 runs (294 atoms): 165 to 494 s each on 16 vCPUs (AMD EPYC, Intel Xeon).", "r²SCAN+rVV10 single point in our DFT code, with a search for lower electronic states, 11 runs (294 to 299 atoms): 301 to 699 s each on 32 vCPUs (AMD EPYC).", "search for the step's paths with the learned potential PET-MAD and D3(BJ) (299 atoms): 2,181 s on 16 vCPUs (AMD EPYC).", "r²SCAN+rVV10 relaxation of a molecule in our DFT code, with the learned potential PET-MAD choosing the steps (5 atoms): 15 s on 8 vCPUs (AMD EPYC).", "r²SCAN+rVV10 single point of a molecule in our DFT code, with a search for lower electronic states (5 atoms): 18 s on 8 vCPUs (AMD EPYC).", "r²SCAN+rVV10 search for saddles and their ends in our DFT code, with the learned potential PET-MAD choosing the steps (299 atoms): 1,697 s on 32 vCPUs (AMD EPYC).", "r²SCAN+rVV10 relaxation in our DFT code, with the learned potential PET-MAD choosing the steps, 3 runs (299 atoms): 427 to 926 s each on 32 vCPUs (AMD EPYC).", "rev-vdW-DF2 single point of a molecule in our DFT code, with a search for lower electronic states (5 atoms): 12 s on 8 vCPUs (AMD EPYC).", "RPBE single point of a molecule in our DFT code, with a search for lower electronic states (5 atoms): 7 s on 8 vCPUs (AMD EPYC).", "HSE06-D3(BJ) single point of a molecule in our DFT code, with a search for lower electronic states (5 atoms): 16 s on 8 vCPUs (AMD EPYC).", "rev-vdW-DF2 single point in our DFT code, with a search for lower electronic states (294 atoms): 193 s on 32 vCPUs (AMD EPYC).", "RPBE single point in our DFT code, with a search for lower electronic states (294 atoms): 296 s on 16 vCPUs (AMD EPYC).", "HSE06-D3(BJ) single point in our DFT code, with a search for lower electronic states (294 atoms): 47 s on one H200.", "rev-vdW-DF2 single points on 3 structures in our DFT code, with a search for lower electronic states (299 atoms): 891 s on 32 vCPUs (AMD EPYC).", "RPBE single points on 3 structures in our DFT code, with a search for lower electronic states (299 atoms): 763 s on 32 vCPUs (AMD EPYC).", "HSE06-D3(BJ) single points on 3 structures in our DFT code, with a search for lower electronic states (299 atoms): 150 s on one H200.", "r²SCAN+rVV10 force constants by finite differences in our DFT code, 2 runs (294 to 299 atoms): 2,595 to 4,461 s each on 16 vCPUs (AMD EPYC).", "r²SCAN+rVV10 force constants by finite differences in our DFT code (5 atoms): 65 s on 8 vCPUs (AMD EPYC).", "r²SCAN+rVV10 force constants by finite differences in our DFT code, 2 runs (299 atoms): 5,600 to 6,170 s each on 32 vCPUs (AMD EPYC)."]}